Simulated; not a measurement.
{"formula": "Zr2Mo", "space_group": "Cmcm", "property": "electric field gradients and quadrupole couplings", "method": {"name": "r²SCAN", "program": "dft", "known_error": "In our tests on 74 crystals, 83 quadrupole couplings of various elements lay typically 10% from the measured ones, and within 25% four times in five, though small ones can be far off."}, "notes": ["The gradients are for atoms at rest. Vzz is the tensor's principal value of largest size. A coupling is the size of eQVzz/h, for the isotope's tabulated quadrupole moment Q (Stone, IAEA, INDC(NDS)-0833, 2021). A site's number counts its element's sites in the structure's order."], "caution": "Some of these results are doubtful; see the notes after them.", "values": {"sites": {"Zr1": {"Vzz_1e21_V_per_m2": -4.73, "asymmetry": 0.59, "isotope": "91Zr", "quadrupole_coupling_size_MHz": 20.1, "highest_NQR_line_MHz": 5.69}, "Zr2": {"Vzz_1e21_V_per_m2": 4.32, "asymmetry": 0.86, "isotope": "91Zr", "quadrupole_coupling_size_MHz": 18.4, "highest_NQR_line_MHz": 4.97}, "Mo": {"Vzz_1e21_V_per_m2": 7.71, "asymmetry": 0.31, "Vzz_axis": "along b", "isotope": "95Mo", "quadrupole_coupling_size_MHz": 4.1, "highest_NQR_line_MHz": 1.21}}}, "structure": {"cell": {"a": 3.389, "b": 14.311, "c": 5.034}, "sites": [["Zr", "4c", 0, 0.0739, 0.25], ["Zr", "4c", 0, 0.7727, 0.25], ["Mo", "4c", 0, 0.4214, 0.25]], "relaxed_in": "r²SCAN", "starting_structure": "a calculated one from the Open Quantum Materials Database"}, "ground_state": {"method": "r²SCAN", "program": "dft", "energy_above_hull_meV_per_atom": 104, "magnetic_order": "none"}, "notes_on_the_results": {"notes": ["By Löwdin's projections, Mo's d orbitals hold 5.53 electrons, and dxy + dx²−y² − (dxz + dyz)/2 − dz² is −0.16, with z along the axis of Vzz. These counts move charge from anions to cations, so they compare only between sites with like neighbours, and to about 0.03 electron. A positive imbalance makes Vzz more positive, but uneven p orbitals, which aren't counted, often outweigh it.", "At Zr1 and Zr2, a coarser mesh of k-points may change the gradient by up to a quarter, or by 0.04 × 10²¹ V/m² where it is small.", "Where the asymmetry is near 1, Vzz's sign and axis say little."]}, "run_times": {"this_property": ["r²SCAN single point with electric field gradients, 2 runs (6 atoms): 8 s (1,620 k-points) and 21 s (3,072 k-points) on 16 vCPUs (Intel Xeon).", "r²SCAN single point (6 atoms, 750 k-points): 35 s on 4 vCPUs (Intel Xeon).", "Together these used 10 vCPU-minutes."]}}